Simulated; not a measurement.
{"material": "amorphous Nb₅₄Ta₃₇Hf₉ oxide", "nominal_atomic_percent": {"Hf": 2.6, "Nb": 15.63, "O": 71.06, "Ta": 10.71}, "how_its_cells_were_made": "The learned potential PET-MAD-S 1.6 cooled 6 melts of about 99 atoms (starting temperature 4100 to 4400 K) at 90 to 97 K/ps, with its pressure corrected to DFT's, to 45% of their starting temperature, and then to 300 K in a few ps. VASP, in r²SCAN+rVV10 without spin, then relaxed each glass's atoms and volume at 0 K. Springs kept the hot anions from pairing. So fast a quench leaves more disorder than a real glass has, and the composition may really crystallise or unmix.", "cell": "Number 1 of 6. One cell's values scatter about the glass's.", "atoms_in_the_cell": {"Hf": 3, "Nb": 15, "O": 71, "Ta": 11}, "structure": {"method": "A learned potential's quench, last relaxed in r²SCAN+rVV10 by our DFT code.", "cubic_cell_side_angstrom": 11.241, "positions_angstrom": {"Hf": [[10.58, 6.84, 4.05], [5.82, 4.37, 4.14], [10.64, 2.47, 8.66]], "Nb": [[10.4, 10.05, 9.02], [7.88, 8.38, 8.59], [7.38, 7.72, 5.03], [1.21, 10.18, 4.5], [7.52, 10.09, 2.2], [2.48, 9.62, 8.01], [9.34, 5.88, 10.15], [4.19, 8.01, 11.04], [5.99, 10.9, 10.31], [3.65, 3.62, 1.27], [2.94, 2.08, 4.31], [11.06, 9.92, 1.24], [7.36, 6.43, 2.02], [4.71, 3.92, 7.17], [10.83, 3.43, 4.59]], "O": [[5.08, 4.09, 0.12], [8.38, 2.59, 8.66], [5.7, 10.69, 2.85], [7.86, 4.43, 10.65], [5.64, 8.65, 4.9], [10.05, 2.16, 10.53], [10.11, 4.55, 9.06], [2.21, 4.73, 1.07], [2.89, 7.77, 7.49], [6.16, 2.48, 6.71], [9.1, 8.95, 10.03], [3.99, 3.38, 5.29], [8.17, 9.42, 4.58], [6.34, 2.48, 3.52], [1.38, 3.34, 4.18], [3.34, 2.06, 2.52], [6.92, 8.36, 2.33], [0.57, 8.31, 0.82], [6.49, 0.25, 8.44], [1.98, 6.4, 10.18], [3.18, 8.91, 9.81], [0.41, 8.47, 4.21], [4.01, 2.0, 7.89], [6.44, 6.36, 4.05], [7.43, 10.63, 0.48], [9.89, 4.02, 3.17], [10.89, 10.76, 10.84], [4.4, 4.52, 2.76], [3.15, 4.72, 7.85], [10.56, 10.72, 5.11], [4.12, 10.43, 7.36], [4.34, 0.36, 10.11], [10.2, 3.37, 6.68], [0.61, 5.95, 7.63], [1.36, 2.62, 8.8], [2.0, 11.22, 9.03], [7.42, 6.63, 9.63], [5.88, 6.57, 0.69], [8.1, 0.5, 3.32], [5.74, 4.26, 8.74], [2.96, 2.39, 11.07], [7.16, 7.71, 6.89], [1.63, 9.92, 6.36], [11.0, 5.27, 5.3], [5.63, 5.06, 6.12], [9.72, 1.84, 4.32], [3.01, 7.44, 1.12], [4.59, 6.57, 9.66], [1.61, 0.87, 4.8], [3.08, 9.83, 4.06], [7.94, 3.72, 4.97], [8.74, 7.02, 3.42], [9.58, 6.94, 8.51], [0.6, 9.0, 8.63], [10.92, 5.98, 11.12], [7.31, 4.58, 2.53], [9.38, 7.0, 5.86], [6.72, 1.47, 10.63], [4.22, 0.79, 5.16], [8.51, 1.21, 6.44], [0.83, 10.73, 2.55], [8.98, 9.65, 7.65], [8.64, 6.5, 0.74], [8.23, 4.91, 7.27], [6.38, 9.19, 9.31], [0.5, 6.19, 2.56], [9.42, 9.64, 2.07], [5.13, 9.5, 0.31], [10.54, 0.53, 8.29], [8.42, 2.42, 1.35], [6.41, 11.03, 5.67]], "Ta": [[4.89, 10.28, 4.42], [2.25, 6.27, 8.39], [2.84, 1.6, 9.39], [8.01, 3.05, 6.8], [5.39, 0.6, 7.03], [9.98, 5.62, 7.07], [8.17, 2.66, 3.18], [8.22, 2.55, 10.69], [8.83, 11.23, 5.07], [1.27, 6.46, 0.88], [5.97, 5.42, 10.25]]}}, "density": {"method": "The volume that VASP's r²SCAN+rVV10 gave after the learned potential's quench.", "known_error": "It was 4% from the measured density (root mean square) in 45 oxide glasses and dense films.", "g_per_cm3": 5.91}, "thermal_conductivity": {"method": "Calculated by the harmonic theory of Allen and Feldman, in r²SCAN+rVV10 without spin, by our plane-wave PAW DFT code. That relaxed the cell's atoms again at its volume, to 0.003 eV/Å, and found its force constants by perturbation theory, at 500 eV and Γ. They were interpolated to 4×4×4 wavevectors, with the long-ranged forces of the Born charges. A mode's diffusivity sums its couplings to the others by the heat flux, and we gave that sum's delta function a Gaussian's standard deviation of 1.1 meV, which is four spacings of the lower half of the modes. The modes have Bose–Einstein statistics, and the structure is frozen at every temperature. Anharmonicity, the long free paths of sound waves, any electrons' heat and a film's interfaces are left out.", "known_error": "It usually reads low, and it failed its check on films. For about 55 bulk oxide glasses at room temperature, it gave a median 0.8 of the measured value, and 0.65 to 1.1 for eight in ten. About a quarter of those were measured as diffusivities, which we multiplied by our own heat capacities. For 19 oxide and nitride films the median was 0.8 too, but that range was 0.5 to 1.6, and it predicted the changes between one laboratory's films no better than assuming none. In–Zn and In–Ga–Zn oxides read 0.45 to 0.75, and no oxide of Hf or Zr could be checked. Other temperatures are nearly unchecked, and the cold values can be much lower still, as Si₃N₄'s was at 100 K.", "at_300_k_w_per_m_k": 0.756, "along_x_y_and_z_at_300_k_w_per_m_k": [0.743, 0.726, 0.799], "by_temperature_w_per_m_k": {"100 K": 0.403, "150 K": 0.541, "200 K": 0.637, "250 K": 0.705, "300 K": 0.756, "400 K": 0.822, "500 K": 0.86, "600 K": 0.885}}, "dielectric_response": {"method": "Perturbation theory in r²SCAN+rVV10 by our DFT code, on a shifted 2×2×2 mesh, with the ions' part from the harmonic modes at Γ. One soft mode can dominate that part in a cell.", "known_error": "These weren't themselves checked against measurements. In 356 oxide cells both constants were a median 2% above those of a method in VASP, whose static constant erred by about 25% against measured oxides. That one was 1.6 to 1.8 times too high for five of nine films with much La or Zr, and only 0.4 to 0.6 of the four highest measured constants, those of Nb₂O₅, SrTa₂O₆, LaLuO₃ and a bismuth borate.", "electronic_dielectric_constant": 4.52, "static_dielectric_constant": 26.7, "mean_born_charges_e": {"Hf": 5.45, "Nb": 6.51, "O": -2.6, "Ta": 6.41}}, "run_times": ["r²SCAN+rVV10 relaxation, perturbation theory with a field and Allen–Feldman sums in our DFT code (100 atoms): 723 s on 16 vCPUs (AMD EPYC)."]}